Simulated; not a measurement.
{"formula": "Zr11VO24", "space_group": "P1", "property": "electronic permittivity and Born charges", "method": {"name": "HSE06 perturbation theory, with the ions held, on the structure from r²SCAN+U (U = 1 eV on V), in its magnetic order", "program": "dft", "known_error": "In our tests of HSE06 on 15 magnetic insulators, beside four in which it gave no value or didn't finish, the electronic permittivity was typically 6% from the measured one, and no crystal's mean error was much over 10%, except in two compounds of Eu, whose values were 20 and 51% too high."}, "notes": ["The indices and the reflectance, at normal incidence, hold well below the gap and above the vibrations, and the polarisability is by Clausius and Mossotti's relation. A single permittivity is a mean over directions, and the single index and the reflectance follow from the mean electronic permittivity. The principal indices are listed lowest first, and the birefringence is their spread.", "Tensors have x along a and y in the plane of a and b, and a Born tensor is that of the atom at its site's listed position, with a row for each direction of the field. An element's sites are numbered in the structure's order.", "The structure's stability wasn't tested in HSE06.", "The remaining notes are on the crystal's structure and ground state.", "r²SCAN+U can choose the wrong magnetic order, or give one to a crystal that really has none.", "A U can give moments to a compound with one d electron that really has none, as it does the metal SrVO₃, and VO₂, whose ions really pair."], "caution": "The crystal's structure or ground state is in some doubt; see the notes after the results.", "values": {"electronic_permittivity": 4.6, "refractive_index": 2.14, "principal_refractive_indices": [2.105, 2.158, 2.168], "birefringence": 0.063, "reflectance_below_the_gap": 0.132, "electronic_polarisability_Å3_per_formula_unit": 54.9, "electronic_permittivity_tensor": [[4.59, -0.05, 0.09], [-0.05, 4.62, 0.09], [0.09, 0.09, 4.57]], "born_charges_e": [{"site": "Zr1", "mean": 5.11, "tensor": [[5.37, -0.12, 0.29], [-0.03, 5.57, 0.38], [0.09, 0.08, 4.39]]}, {"site": "Zr2", "mean": 5.35, "tensor": [[5.22, -0.34, 0.37], [0.2, 5.35, 0.12], [0.3, 0.3, 5.47]]}, {"site": "Zr3", "mean": 5.33, "tensor": [[5.38, -0.15, 0.07], [-0.18, 4.84, 0.2], [0.09, 0.37, 5.78]]}, {"site": "Zr4", "mean": 5.3, "tensor": [[5.32, -0.09, 0.22], [-0.19, 5.67, 0.19], [0.13, 0, 4.91]]}, {"site": "Zr5", "mean": 5.3, "tensor": [[5.34, -0.15, 0.22], [-0.17, 5.64, 0.06], [0.24, -0.05, 4.91]]}, {"site": "Zr6", "mean": 5.23, "tensor": [[5.26, -0.24, 0.13], [-0.23, 4.92, 0.12], [0.24, 0.3, 5.5]]}, {"site": "Zr7", "mean": 5.15, "tensor": [[4.99, 0.43, 0.05], [0.04, 4.91, -0.06], [0.14, 0.17, 5.54]]}, {"site": "Zr8", "mean": 5.25, "tensor": [[5.13, -0.29, 0.25], [-0.18, 5.69, 0.17], [0.19, -0.02, 4.91]]}, {"site": "Zr9", "mean": 5.24, "tensor": [[5.19, -0.26, -0.05], [-0.21, 5.04, 0.14], [0.22, 0.41, 5.48]]}, {"site": "Zr10", "mean": 5.38, "tensor": [[5.36, -0.2, 0.3], [-0.23, 4.96, 0.27], [0.17, 0.3, 5.83]]}, {"site": "Zr11", "mean": 5.23, "tensor": [[5.22, -0.14, 0.22], [-0.1, 5.55, 0.21], [0.25, 0.03, 4.92]]}, {"site": "V", "mean": 4.62, "tensor": [[4.45, 0.41, 0.11], [0.12, 5.06, 0.15], [0.15, 0.06, 4.35]]}, {"site": "O1", "mean": -2.6, "tensor": [[-2.58, 0.36, 0.43], [0.31, -2.63, -0.24], [0.43, -0.24, -2.6]]}, {"site": "O2", "mean": -2.59, "tensor": [[-2.61, -0.4, -0.14], [-0.48, -2.59, -0.15], [-0.26, -0.08, -2.58]]}, {"site": "O3", "mean": -2.7, "tensor": [[-2.77, 0.27, -0.14], [0.41, -4.03, 0.4], [-0.11, 0.34, -1.29]]}, {"site": "O4", "mean": -2.67, "tensor": [[-2.8, 0.08, -0.36], [-0.05, -1.29, -0.45], [-0.52, -0.35, -3.91]]}, {"site": "O5", "mean": -2.66, "tensor": [[-2.74, 0.06, -0.49], [-0.11, -1.29, -0.34], [-0.57, -0.35, -3.96]]}, {"site": "O6", "mean": -2.72, "tensor": [[-3.11, 0.29, -0.21], [0.47, -3.86, 0.35], [-0.11, 0.23, -1.2]]}, {"site": "O7", "mean": -2.61, "tensor": [[-2.55, -0.39, -0.24], [-0.41, -2.69, -0.09], [-0.23, -0.07, -2.61]]}, {"site": "O8", "mean": -2.63, "tensor": [[-2.12, 0.71, 0.54], [0.56, -2.71, -0.16], [0.66, -0.1, -3.06]]}, {"site": "O9", "mean": -2.49, "tensor": [[-2.58, 0.09, 0.32], [0.17, -2.63, 0.05], [0.31, 0.01, -2.26]]}, {"site": "O10", "mean": -2.6, "tensor": [[-2.56, -0.43, -0.26], [-0.42, -2.64, -0.16], [-0.19, -0.13, -2.6]]}, {"site": "O11", "mean": -2.63, "tensor": [[-2.7, 0.02, -0.53], [-0.02, -1.29, -0.36], [-0.52, -0.31, -3.9]]}, {"site": "O12", "mean": -2.43, "tensor": [[-1.94, -0.61, -0.04], [-0.2, -4.31, 0.33], [-0.04, 0.29, -1.05]]}, {"site": "O13", "mean": -2.67, "tensor": [[-2.71, 0.09, -0.34], [-0.03, -1.28, -0.45], [-0.46, -0.35, -4.01]]}, {"site": "O14", "mean": -2.66, "tensor": [[-2.77, 0.3, -0.16], [0.49, -3.99, 0.37], [-0.06, 0.26, -1.23]]}, {"site": "O15", "mean": -2.56, "tensor": [[-2.52, -0.41, -0.4], [-0.36, -2.62, -0.05], [-0.39, -0.08, -2.53]]}, {"site": "O16", "mean": -2.6, "tensor": [[-2.45, 0.36, 0.44], [0.37, -2.65, -0.1], [0.39, -0.14, -2.71]]}, {"site": "O17", "mean": -2.61, "tensor": [[-2.57, 0.38, 0.4], [0.35, -2.58, -0.12], [0.39, -0.12, -2.68]]}, {"site": "O18", "mean": -2.54, "tensor": [[-2.59, -0.39, -0.18], [-0.51, -2.56, -0.19], [-0.16, -0.17, -2.46]]}, {"site": "O19", "mean": -2.56, "tensor": [[-2.46, -0.02, -0.55], [-0.19, -1.15, -0.69], [-0.74, -0.42, -4.06]]}, {"site": "O20", "mean": -2.67, "tensor": [[-2.7, 0.31, -0.17], [0.5, -4.06, 0.33], [-0.06, 0.21, -1.26]]}, {"site": "O21", "mean": -2.44, "tensor": [[-2.85, 0.05, -0.08], [-0.12, -1.04, -0.34], [0, -0.38, -3.42]]}, {"site": "O22", "mean": -2.69, "tensor": [[-2.73, 0.5, -0.16], [0.55, -4.04, 0.35], [-0.17, 0.25, -1.29]]}, {"site": "O23", "mean": -2.5, "tensor": [[-2.37, -0.42, -0.22], [-0.48, -2.6, -0.16], [-0.18, -0.11, -2.54]]}, {"site": "O24", "mean": -2.62, "tensor": [[-2.44, 0.33, 0.35], [0.33, -2.64, -0.11], [0.4, -0.13, -2.79]]}]}, "structure": {"cell": {"a": 6.835, "b": 7.241, "c": 9.508, "alpha": 93.46, "beta": 91.55, "gamma": 115.98}, "sites": [["Zr", "1a", 0, 0, 0], ["Zr", "1a", 0.018, 0.5414, 0.9569], ["Zr", "1a", 0.1313, 0.7771, 0.6467], ["Zr", "1a", 0.1634, 0.3158, 0.598], ["Zr", "1a", 0.3201, 0.6625, 0.3342], ["Zr", "1a", 0.3582, 0.2035, 0.291], ["Zr", "1a", 0.4669, 0.429, 0.975], ["Zr", "1a", 0.6535, 0.3269, 0.6701], ["Zr", "1a", 0.6869, 0.8703, 0.6254], ["Zr", "1a", 0.7953, 0.1084, 0.3061], ["Zr", "1a", 0.8327, 0.6515, 0.2664], ["V", "1a", 0.5311, 0.975, 0.9338], ["O", "1a", 0.0234, 0.4744, 0.7224], ["O", "1a", 0.0295, 0.9896, 0.2237], ["O", "1a", 0.0412, 0.0131, 0.6278], ["O", "1a", 0.065, 0.7137, 0.429], ["O", "1a", 0.0928, 0.6071, 0.1691], ["O", "1a", 0.1229, 0.3113, 0.9755], ["O", "1a", 0.1239, 0.3274, 0.3747], ["O", "1a", 0.0898, 0.8176, 0.8684], ["O", "1a", 0.3631, 0.1315, 0.0457], ["O", "1a", 0.3614, 0.6555, 0.5593], ["O", "1a", 0.3997, 0.3849, 0.7626], ["O", "1a", 0.3912, 0.7131, 0.9545], ["O", "1a", 0.4203, 0.2634, 0.5043], ["O", "1a", 0.445, 0.9673, 0.3042], ["O", "1a", 0.4578, 0.9927, 0.7202], ["O", "1a", 0.4576, 0.4971, 0.2078], ["O", "1a", 0.6901, 0.8108, 0.3881], ["O", "1a", 0.6991, 0.3216, 0.8944], ["O", "1a", 0.7341, 0.0522, 0.09], ["O", "1a", 0.7111, 0.3469, 0.2924], ["O", "1a", 0.7621, 0.9533, 0.84], ["O", "1a", 0.7719, 0.632, 0.6382], ["O", "1a", 0.7868, 0.6613, 0.0436], ["O", "1a", 0.7894, 0.1651, 0.5418]], "relaxed_in": "r²SCAN+U (U = 1 eV on V)", "starting_structure": "a calculated one from the Materials Project"}, "ground_state": {"method": "r²SCAN+U", "program": "dft", "energy_above_hull_meV_per_atom": 21, "magnetic_order": "ferromagnetic", "kind_of_order_is_decided_in_this_method": false}, "notes_on_the_results": {"notes": ["The remaining notes are on the crystal's structure and ground state.", "The magnetic order is undecided, since the lowest states are too close to rank with confidence."]}, "run_times": {"this_property": ["HSE06 single point (36 atoms, 12 k-points, spin-polarised): 11 min on 16 vCPUs (AMD EPYC).", "HSE06 DFPT permittivity and Born charges with their ground state (36 atoms, 12 k-points, spin-polarised): 19 min on 32 vCPUs (AMD EPYC).", "Together these used 13 vCPU-hours."]}}